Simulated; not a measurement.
{"formula": "BaZnBiF", "space_group": "P4/nmm", "property": "relaxed structure and formation energy", "method": {"name": "r²SCAN+rVV10", "program": "our DFT code", "known_error": "On compounds with a large volume per atom in our tests, it missed measured formation enthalpies by 0.06 eV per atom and volumes by 1.7% on average. Its competing phases and elements may have used any of our builds. Put on one zero, their energies agreed within 0.13 meV per atom in nine of ten, but about one magnetic run in fifty ended in another state."}, "notes": ["A learned potential took the relaxation's first steps, and DFT finished it. No distortion of lower symmetry was looked for, except any that an order of spins or orbitals brings, so the crystal may be unstable against one.", "The values with spin–orbit coupling rest on a further run, with no atom moved. All the others leave it out. In our tests on six compounds, our DFT code and VASP differed by 0.01 eV per atom on average in the coupling's effect on the formation energy.", "The hull is built from a list of measured and predicted phases of these elements, in the same method. Most of those were relaxed by a learned potential and then loosely by DFT, which in a few left the potential's cell as it was.", "Without spin–orbit coupling, which lowers free atoms of Tl, Pb, Bi and Po, the cohesive energy is too high.", "The formation energy is relative to bcc Ba, hcp Zn, rhombohedral Bi and F₂ molecules.", "Our list of phases has no other structure of this formula, so none was compared."], "caution": "Some of these results are doubtful; see the notes after them.", "values": {"formation_energy_eV_per_atom": -1.92, "energy_above_hull_meV_per_atom": 0, "cohesive_energy_eV_per_atom": 3.76, "band_gap_eV": 0.0, "states_at_fermi_level_per_eV_per_atom": null, "unenhanced_sommerfeld_coefficient_mJ_per_K2_per_mol_of_atoms": null, "density_g_per_cm3": 7.28, "volume_Å3_per_atom": 24.56, "magnetic_order": "none", "formation_energy_with_spin_orbit_eV_per_atom": -1.906, "band_gap_with_spin_orbit_eV": 0.0, "states_at_fermi_level_with_spin_orbit_per_eV_per_atom": null, "dimensions_of_bonding": 3, "is_polar": false, "nearest_neighbours_Å": {"Ba–F": 2.66, "Zn–Bi": 2.81}, "neighbours": {"Ba": "4 F at 2.66 Å and 4 Bi at 3.63 Å", "Zn": "4 Bi at 2.81 Å and 4 Zn at 3.19 Å", "Bi": "4 Zn at 2.81 Å and 4 Ba at 3.63 Å", "F": "4 Ba at 2.66 Å [FBa₄ tetrahedron, angles 106 to 116°]"}, "lowest_mixture_of_other_formulas": [{"formula": "BaF2", "space_group": "Fm-3m", "share_of_atoms": 0.375, "formation_energy_eV_per_atom": -4.222, "structure_is_from": "the Materials Project"}, {"formula": "BaBi2", "space_group": "P2_1/m", "share_of_atoms": 0.317, "formation_energy_eV_per_atom": -0.817, "structure_is_by_analogy": true}, {"formula": "BaZn13", "space_group": "Fm-3c", "share_of_atoms": 0.269, "formation_energy_eV_per_atom": -0.219, "structure_is_from": "the Materials Project"}, {"formula": "Bi", "share_of_atoms": 0.038}], "energy_above_that_mixture_meV_per_atom": -19}, "structure": {"origin_choice": 2, "cell": {"a": 4.509, "c": 9.664}, "sites": [["Ba", "2c", 0.25, 0.25, 0.3545], ["Zn", "2a", 0.75, 0.25, 0], ["Bi", "2c", 0.25, 0.25, 0.8257], ["F", "2b", 0.75, 0.25, 0.5]], "relaxed_in": "r²SCAN+rVV10", "before_relaxation": {"source": "a calculated one, made by putting other elements into a structure from the Materials Project or the Crystallography Open Database and relaxing it with the learned potential PET-OMat", "space_group": "P4/nmm", "origin_choice": 2, "cell": {"a": 4.59, "c": 9.977}, "sites": [["Ba", "2c", 0.25, 0.25, 0.3526], ["Zn", "2a", 0.75, 0.25, 0], ["Bi", "2c", 0.25, 0.25, 0.8298], ["F", "2b", 0.75, 0.25, 0.5]]}}, "notes_on_the_results": {"notes": ["Through its 4 F, Ba shares edges with 4 Ba, and corners with 4 Ba (Ba–F–Ba 116°). That count leaves out Zn and Bi.", "The relaxed crystal is itself among the listed phases, one built by analogy with a form of BaZnSbF.", "No moments survive from a start with parallel spins.", "It has no gap, as the valence and conduction bands overlap, by at least 0.10 eV.", "With spin–orbit coupling it has no gap, as the valence and conduction bands touch. Without it there is none, as they overlap by at least 0.10 eV.", "Its bands, in r²SCAN+rVV10, touch or overlap only slightly, and that functional can close a real gap.", "No value is given for the states at the Fermi level or the Sommerfeld coefficient, since the states vary too steeply with energy there for an average to describe them."]}, "run_times": {"relaxation_and_ground_state": ["The learned potential PET-MAD, first guess at the structure, which DFT may not use (8 atoms): 10 s on 4 vCPUs (AMD EPYC).", "Our DFT code, r²SCAN+rVV10 single point, 4 runs (8 atoms): from 12 s (192 k-points, light settings) to 20 s (432 k-points) on 4 vCPUs (AMD EPYC), summing to 60 s.", "Our DFT code, r²SCAN+rVV10 relaxation (8 atoms, 196 k-points, 6 steps): 8 s on 16 vCPUs (AMD EPYC).", "Our DFT code, r²SCAN+rVV10 single point with band energies, 2 runs (8 atoms, 216 k-points): 10 s (bands at 115 k-points) and 13 s (bands at 379 k-points) on 16 vCPUs (AMD EPYC).", "Our DFT code, r²SCAN+rVV10 single point with band energies, 2 runs (8 atoms, 216 k-points): 14 s (bands at 21 k-points) and 14 s (bands at 17 k-points) on 4 vCPUs (AMD EPYC).", "Our DFT code, r²SCAN+rVV10 single point with density of states (8 atoms, 147 k-points, 1,176-point k-mesh for the density of states): 10 s on 16 vCPUs (AMD EPYC).", "Our DFT code, r²SCAN+rVV10+SOC single point with density of states (8 atoms, 147 k-points, 1,176-point k-mesh for the density of states): 71 s on 16 vCPUs (AMD EPYC).", "Our DFT code, r²SCAN+rVV10+SOC single point with band energies, 2 runs (8 atoms, 147 k-points): 9 s (bands at 11 k-points) and 24 s (with a search for the band edges over many further k-points) on 16 vCPUs (AMD EPYC).", "Together these used 45 vCPU-minutes."]}}